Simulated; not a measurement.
{"formula": "TlGaCr2O8", "space_group": "P-3m1", "property": "relaxed structure and formation energy", "method": {"name": "r²SCAN", "program": "our DFT code", "known_error": "On oxides and halides in our tests, it missed measured formation enthalpies by 0.07 eV per atom and volumes by 1% on average. Its competing phases and elements may have used any of our builds. Put on one zero, their energies agreed within 0.13 meV per atom in nine of ten, but about one magnetic run in fifty ended in another state."}, "notes": ["A learned potential took the relaxation's first steps, and DFT finished it. No distortion of lower symmetry was looked for, except any that an order of spins or orbitals brings, so the crystal may be unstable against one.", "The values with spin–orbit coupling rest on a further run, with no atom moved. All the others leave it out. In our tests on six compounds, our DFT code and VASP differed by 0.01 eV per atom on average in the coupling's effect on the formation energy.", "The hull is built from a list of measured and predicted phases of these elements, in the same method. Most of those were relaxed by a learned potential and then loosely by DFT, which in a few left the potential's cell as it was.", "In our tests the cohesive energies of 22 transition metals missed by 0.4 eV per atom on average, and a compound carries its elements' errors in proportion.", "Without spin–orbit coupling, which lowers free atoms of Tl, Pb, Bi and Po, the cohesive energy is too high.", "A label such as O1 counts that element's sites, in the structure's order.", "In a chromate or an alkali metal's vanadate, the gap in r²SCAN can be too wide, as four were by 15 to 23% in our tests."], "values": {"formation_energy_eV_per_atom": -1.769, "energy_above_hull_meV_per_atom": 13, "cohesive_energy_eV_per_atom": 4.65, "band_gap_eV": 2.82, "gap_is_direct": false, "least_direct_gap_eV": 2.85, "density_g_per_cm3": 4.5, "volume_Å3_per_atom": 15.56, "magnetic_order": "none", "formation_energy_with_spin_orbit_eV_per_atom": -1.752, "band_gap_with_spin_orbit_eV": 2.81, "least_direct_gap_with_spin_orbit_eV": 2.81, "dimensions_of_bonding": 3, "is_polar": false, "nearest_neighbours_Å": {"Cr–O": 1.6, "Ga–O": 1.95, "Tl–O": 2.96}, "neighbours": {"Tl": "12 O (6 at 2.96 and 6 at 3.15 Å)", "Ga": "6 O at 1.95 Å [GaO₆ octahedron]", "Cr": "4 O (1 at 1.60 and 3 at 1.65 Å) [CrO₄ tetrahedron]", "O1": "1 Cr at 1.60 Å and 3 Tl at 3.15 Å", "O2": "1 Cr at 1.65 Å, 1 Ga at 1.95 Å (Cr–O–Ga 161°) and 1 Tl at 2.96 Å"}, "shortest_distances_of_other_pairs_Å": {"Ga–Cr": 3.55, "Tl–Ga": 3.69, "Tl–Cr": 3.71}, "lowest_mixture_of_other_formulas": [{"formula": "TlCr3O8", "space_group": "C2/m", "share_of_atoms": 0.5, "formation_energy_eV_per_atom": -1.878, "structure_is_from": "the Materials Project"}, {"formula": "TlCrO4", "space_group": "Pnma", "share_of_atoms": 0.25, "formation_energy_eV_per_atom": -1.513, "structure_is_from": "the Materials Project"}, {"formula": "Ga2O3", "space_group": "C2/m", "share_of_atoms": 0.208, "formation_energy_eV_per_atom": -2.087, "structure_is_from": "the Materials Project"}, {"formula": "O2", "space_group": "C2/m", "share_of_atoms": 0.042, "formation_energy_eV_per_atom": -0.028, "structure_is_from": "the Materials Project"}], "energy_above_that_mixture_meV_per_atom": -15}, "structure": {"cell": {"a": 5.404, "c": 7.384}, "sites": [["Tl", "1a", 0, 0, 0], ["Ga", "1b", 0, 0, 0.5], ["Cr", "2d", "1/3", "2/3", 0.2713], ["O", "2d", "1/3", "2/3", 0.0547], ["O", "6i", 0.1658, 0.8342, 0.3411]], "relaxed_in": "r²SCAN", "before_relaxation": {"source": "a calculated one from the Alexandria database", "space_group": "P-3m1", "cell": {"a": 5.476, "c": 7.652}, "sites": [["Tl", "1a", 0, 0, 0], ["Ga", "1b", 0, 0, 0.5], ["Cr", "2d", "1/3", "2/3", 0.2758], ["O", "2d", "1/3", "2/3", 0.0631], ["O", "6i", 0.1652, 0.8348, 0.3437]]}}, "notes_on_the_results": {"notes": ["Through its 12 O, Tl shares faces with 2 Ga, and edges with 6 Tl and 6 Cr. Through its 6 O, Ga shares faces with 2 Tl, and corners with 6 Cr. Through its 4 O, Cr shares edges with 3 Tl, and corners with 3 Ga.", "The formation energy is relative to hcp Tl, α-Ga, antiferromagnetic bcc Cr and O₂ molecules.", "The crystal lies 13 meV per atom above another structure of this formula, one from our own calculations in space group C2/m. That structure has a formation energy of −1.782 eV per atom and 15.2 Å³ per atom, and is listed with 12 atoms in its primitive cell. On its own mesh of k-points, that structure's gap is 2.5 eV in r²SCAN.", "No moments survive from a start with parallel spins.", "The band gap is indirect, from Γ to L. The least direct gap lies at A."]}, "run_times": {"relaxation_and_ground_state": ["The learned potential PET-OMat, first guess at the structure, which DFT may not use (12 atoms): 10 s on 4 vCPUs (AMD EPYC).", "Our DFT code, r²SCAN single point, 2 runs (12 atoms): 7 s (36 k-points) and 29 s (75 k-points, spin-polarised) on 4 vCPUs (Intel Xeon).", "Our DFT code, r²SCAN relaxation (12 atoms, 75 k-points, 7 steps): 19 s on 4 vCPUs (Intel Xeon).", "Our DFT code, r²SCAN relaxation (12 atoms, 240 k-points, 2 steps): 20 s on 16 vCPUs (Intel Xeon).", "Our DFT code, r²SCAN single point with band energies, 3 runs (12 atoms, 75 k-points): from 10 s (bands at 6 k-points) to 27 s (bands at 39 k-points) on 4 vCPUs (Intel Xeon), summing to 48 s.", "Our DFT code, r²SCAN+SOC single point with band energies (12 atoms, 36 k-points, bands at 9 k-points): 33 s on 4 vCPUs (Intel Xeon).", "Together these used 15 vCPU-minutes."]}}